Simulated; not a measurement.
{"formula": "Mg2CrNb2O8", "space_group": "C2/c", "property": "effective masses", "method": {"name": "r²SCAN+U without spin–orbit coupling or phonons, as the bare bands' conductivity masses, averaged over each edge's carriers at 300 K", "program": "The DFT code and BoltzTraP2 26.3.1"}, "notes": ["A carrier's mass is the harmonic mean over directions.", "The distance to the next band is the least at one k-point, among the states within 0.1 eV of the edge.", "The moments are held in their order, which a real crystal may have lost at 300 K. Another order, even of nearly the same energy, can halve or double a heavy mass.", "Values are capped at 50 mₑ. A heavier mass is only rough, and the interpolation's noise can make it far too light.", "These masses can depend strongly on the U, and with the same U two codes differed by a quarter in one of our tests. Real carriers in such a crystal may hop as small polarons, which are left out.", "Coordinates of k are in the reciprocal axes of the conventional cell.", "The remaining notes are on the crystal's structure and ground state.", "In our tests on oxides, the gap in r²SCAN with a U missed measured ones by 0.5 eV on average, and was about as often too wide as too narrow.", "r²SCAN+U can choose the wrong magnetic order, or give one to a crystal that really has none."], "caution": "Some of these results are doubtful; see the notes after them.", "structure": {"cell": {"a": 19.036, "b": 5.975, "c": 5.13, "beta": 90.6}, "sites": [["Mg", "8f", 0.2291, 0.1407, 0.2468], ["Cr", "4e", 0, 0.1491, 0.25], ["Nb", "8f", 0.1167, 0.3349, 0.7414], ["O", "8f", 0.0583, 0.1323, 0.5774], ["O", "8f", 0.0719, 0.3882, 0.0745], ["O", "8f", 0.1878, 0.3969, 0.4528], ["O", "8f", 0.1909, 0.1451, 0.8816]], "relaxed_in": "r²SCAN+U (U = 1 eV on Cr)", "starting_structure": "a calculated one from the Materials Project"}, "values": {"electron_mass_mₑ": 6.4, "electron_masses_by_direction_mₑ": {"along b": 4.9, "at 28° from c": 5.7, "at 14° from [101]": 11}, "electron_density_of_states_mass_mₑ": 8.2, "effective_density_of_conduction_states_at_300_K_per_cm3": 5.9e+20, "conduction_bottom_at": "zone-boundary point k = (0, 0, 0.5)", "distance_to_the_next_conduction_band_of_its_spin_eV": 0.22, "hole_mass_mₑ": 15, "hole_masses_by_direction_mₑ": {"along b": 8.7, "at 24° from [10−1]": 16, "at 36° from [101]": "over 50"}, "hole_density_of_states_mass_mₑ": 9.0, "effective_density_of_valence_states_at_300_K_per_cm3": 6.7e+20, "valence_top_at": "zone-boundary point k = (1, 0, 0)", "distance_to_the_next_valence_band_of_its_spin_eV": 1.24}, "ground_state": {"method": "r²SCAN+U", "program": "dft", "energy_above_hull_meV_per_atom": 61, "magnetic_order": "antiferromagnetic"}, "notes_on_the_results": {"notes": ["Holes, whose edge lies at the zone-boundary point k = (1, 0, 0): 8.71 mₑ along b, 15.8 at 24° from [10−1] and 52 at 36° from [101], with a harmonic mean of 15.2. Their density-of-states mass, with all bands and valleys, is 8.97 mₑ. At the edge's own wavevector, the next band of its spin lies 1.41 eV lower. Among the states within 0.1 eV of the edge, that vertical distance falls to about 1.24 eV.", "The gap of these bands, 0.75 eV, is well under HSE06's, 1.76, but HSE06 can overstate the gaps of such compounds, so either may be the nearer.", "The remaining notes are on the crystal's structure and ground state.", "The crystal's relaxation began in space group Cc with 26 atoms in the primitive cell, and ended within 0.03 Å of the higher symmetry of space group C2/c."], "on_the_method": {"known_error": "We have no test on magnets or on bands as narrow as its electrons' and holes', whose masses depend strongly on the functional and the U, and whose real carriers often hop as small polarons."}}, "run_times": {"this_property": ["r²SCAN+U single point with band energies, 4 runs (26 atoms, 128 k-points, spin-polarised): from 99 s (bands at 98 k-points) to 3.0 min (bands at 296 k-points) on 16 vCPUs (AMD EPYC), summing to 10 min.", "BoltzTraP2, band interpolation and Boltzmann transport (26 atoms, 10 bands, 358 irreducible k-points): 5 s on 4 vCPUs (AMD EPYC).", "Together these used 2.7 vCPU-hours."]}}